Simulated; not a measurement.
{"property": "capture of carriers at a defect's level", "host": "α-Al₂O₃", "formula": "Al2O3", "space_group": "R-3c", "defect": "Ir on a site of Al", "symbol": "Ir_Al", "level": "(+2/+1)", "series": ["Capture at the levels of Ir_Al in α-Al₂O₃", "Capture at the (+2/+1) level of Ir_Al in α-Al₂O₃, alone and with a neighbouring defect", "Capture at the (+2/+1) level of defects on a site of Al in α-Al₂O₃", "Capture at the (+2/+1) level of Ir on a cation's site, in several hosts"], "method": "Every value is calculated by DFT, and not measured, in our plane-wave PAW DFT code. Each is under its method's name: the screened hybrid HSE06; DD-r²SCAN, which is r²SCAN with a share of 1/ε∞ = 0.322 of unscreened exact exchange; the middle-range hybrid HISS; or plain r²SCAN, whose gap is too narrow. The cell has 190 sites, on r²SCAN's lattice, with one mean-value k-point and smooth cutoffs centred on 510 eV (HSE06 and HISS) and 570 eV (DD-r²SCAN and r²SCAN). Each charge's start came from a search of many sites, shapes and spins in r²SCAN and HSE06. HSE06 relaxed those starts. To find two states that a downhill path joins, one charge's structure is then given the other charge and relaxed. Each method relaxed both states at those spins, and followed each along the line through the minima, with closed shells kept unpolarised. Lower electronic states were searched for at both minima's structures, and not at the other points. The points take a looser SCF tolerance than the default, which moved a test's energy by under 0.2 meV. Where the carrier leaves its orbital on the defect, the difference of the two curves is extended as a straight line. Levels have Kumagai and Oba's correction (Phys. Rev. B 89, 195205), and count from that method's own band edges. The ions beyond the cell are added, as a second vibration that a point charge displaces, to the relaxation energies, Huang–Rhys factors, light, barriers and cross-sections. Cross-sections follow Alkauskas, Yan and Van de Walle (Phys. Rev. B 90, 075202), on each method's anharmonic curves. All take HSE06's electron–phonon coupling with the bands within 26 meV of the edge, uncorrected for the cell's charge, and a point charge's Sommerfeld factor at HSE06's harmonic mean mass. That analysis is by our own code. There is no spin–orbit coupling, dispersion term, vibrational entropy or narrowing of the gap by vibrations.", "lab_check": {"result": "This kind missed most of the marks that were set before it was compared with measurements. Only its levels passed. The figures are HSE06's, mostly for Si, Ge and GaN, and no gate oxide or silicon nitride was checked.", "levels": "Passed in HSE06 and DD-r²SCAN, and missed in the other two. 55 of 57 were found, and missed by 0.13 eV on average (10% of the gap), and by up to 0.67. DD-r²SCAN's missed by 0.13, HISS's by 0.18 and r²SCAN's by 0.28. Differences within a host missed by 0.14 eV, which is 90% of their mean size, though those over 0.2 eV had the right sign in 93% of pairs. The only three in oxides (Ga₂O₃ and ZnO) were all about 0.4 eV too shallow (34 to 71% of their depth). HSE06's gaps of GaN and AlN are 8% too narrow, and the other hybrids' 5 to 16% too wide. Oxides' gaps may be further off.", "relaxation_energies": "Missed. 20 were too large by 0.17 eV on average (53% of the measured mean), as an offset and not a factor, and the other hybrids' were larger still. In GaN about 0.07 eV of that comes from how the measured ones are defined. Changes within a host were good to 28%, and those over 0.1 eV had the right sign in 96% of pairs. Ten phonon energies were 37% too low, largely as they leave out the ions beyond the cell.", "light": "Missed. All 16 energies were too low, by 0.45 eV on average (17%; DD-r²SCAN's missed by 12% and HISS's by 11%) and by up to 1.3 in ZnO, though changes over 0.2 eV within a host all had the right sign. Ten widths in GaN were within 11% on average, but their order was unreliable.", "cross_sections": "Missed badly. 30 of 44 got a value. The 16 that release under three times their relaxation energy were off by a median factor of 10, and by up to 10⁵. The other 14 were off by a median factor of about 6,000, and by up to 10¹⁰ or more, nearly all too low, as were all 7 at attractive centres.", "barriers": "Missed. The cross-sections' own had a value for only 11, which missed by 0.02 eV on average, or as much as their size. Of the 16 classical barriers on the curves, 8 were under 0.1 eV, and the rest were 0.12 to 2.3 eV. So a high barrier or a small cross-section here doesn't show that the real capture is slow."}, "known_error": "A random sample, of 69 levels of 25 defects, was repeated in HSE06 in a cell about twice as large, at one k-point. In gaps over 2 eV the levels moved by 0.3% of the gap on average, the relaxation energies by 1.5% of their mean and the barriers by 5% of theirs. In narrower gaps those were 1.3%, 7% and 27%, the last mostly in a few cases. Cross-sections typically moved under twofold, but at worst by over 10⁵ (in Ge). By the later, fuller set of those repeats, about one in nine distances between the minima, and one in seven Huang–Rhys factors, moved by 10% or more. Searching 26 crossings in all coordinates changed their barriers by about 20% of their mean, and lowered 5 by over 0.1 eV. In a small cell, VASP's HSE06 repeated 172 sums of the two relaxation energies to 0.3% of their mean in the wider gaps, and to 0.5% in the narrower. In one more it ended in another electronic state, and was 55% higher. A barrier that rests on an extended curve is rough. Searching 47 defects again, with three times the random moves, found a state that was over 0.1 eV lower at 5 of their 154 stable charges (3%), all in oxides.", "definitions": "Q is the mass-weighted distance along the straight line from the higher charge's minimum (x = 0) to the lower's (x = 1). A charge's relaxation energy is its energy at the other's structure above its own minimum. Its phonon energy is from the cell's curvature along Q about that minimum, and its Huang–Rhys factor counts the phonons in its relaxation. A barrier on the curves is the least classical energy at which the two states meet, with the carrier at its band's edge. Tunnelling or a crossing off the line can make a real activation energy far lower, and a repulsive centre's field adds to it. Marcus's is (released − λ)²/4λ, for the mean relaxation energy λ, where the two are within twofold. A capture is inverted if it releases more than the final charge's relaxation energy. Light's energies are vertical ones, between the level and that band's edge. They're given where they lie in the gap and both charges keep the carrier on the defect, and don't show that it glows. A width is at half height, for a Gaussian. It takes one vibration along the line for all those in the cell, and so is narrower than they would give wherever soft and stiff ones both take part. A cross-section is for direct capture by many phonons alone, into one final structure, and is the coefficient over √(3kT/m), with the density-of-states mass. It leaves out capture through excited or hydrogen-like states, other vibrations, Auger capture and light, so a real one can be far larger. The carrier is taken to be in its band, though many oxides trap holes by themselves. A host's atom between the sites, with an empty site beside it, has sometimes just swung aside by about 1 Å, with its bonds whole. A small v is a vacancy.", "band_gap_eV": {"HSE06": 8.11, "DD-r²SCAN": 10.15, "HISS": 9.45, "r²SCAN": 7.15}, "level_above_valence_band_eV": {"HSE06": 1.11, "DD-r²SCAN": 1.93, "HISS": 1.47, "r²SCAN": 0.59}, "distance_between_the_minima_u½Å": {"HSE06": 1.01, "DD-r²SCAN": 1.06, "HISS": 1.04, "r²SCAN": 0.95}, "longest_move_of_an_atom_Å": {"HSE06": 0.11, "DD-r²SCAN": 0.12, "HISS": 0.12, "r²SCAN": 0.1}, "part_of_each_relaxation_energy_from_ions_beyond_the_cell_eV": 0.39, "states": [{"charge": 2, "net_spin_μB": 2, "structure_in_HSE06": "One Ir lies on a 6-fold site of Al, with 6 O at 1.87 to 1.98 Å.", "relaxation_energy_eV": {"HSE06": 0.97, "DD-r²SCAN": 1.05, "HISS": 1.06, "r²SCAN": 0.86}, "phonon_energy_meV": {"HSE06": 70, "DD-r²SCAN": 72, "HISS": 74, "r²SCAN": 68}, "Huang_Rhys_factor": {"HSE06": 12.0, "DD-r²SCAN": 13.0, "HISS": 13.0, "r²SCAN": 10.0}}, {"charge": 1, "net_spin_μB": 1, "structure_in_HSE06": "One Ir lies on a 6-fold site of Al, with 6 O at 1.97 to 1.99 Å.", "relaxation_energy_eV": {"HSE06": 1.01, "DD-r²SCAN": 1.1, "HISS": 1.1, "r²SCAN": 0.93}, "phonon_energy_meV": {"HSE06": 70, "DD-r²SCAN": 71, "HISS": 72, "r²SCAN": 70}, "Huang_Rhys_factor": {"HSE06": 12.0, "DD-r²SCAN": 14.0, "HISS": 13.0, "r²SCAN": 11.0}}], "electron_capture": {"reaction": "Ir_Al(+2) + e⁻ → Ir_Al(+1)", "centre": "attractive", "energy_released_eV": {"HSE06": 7.01, "DD-r²SCAN": 8.22, "HISS": 7.98, "r²SCAN": 6.56}, "barrier_on_the_curves_eV": {"HSE06": "over 2.5", "DD-r²SCAN": "over 2.5", "HISS": "over 2.5", "r²SCAN": "over 2.5"}, "Marcus's_barrier_eV": {"HSE06": "over 2.5", "DD-r²SCAN": "over 2.5", "HISS": "over 2.5", "r²SCAN": "over 2.5"}, "emitted_light_eV": {"HSE06": 5.99, "DD-r²SCAN": 7.12, "HISS": 6.88, "r²SCAN": 5.63}, "its_width_at_0_K_eV": {"HSE06": 0.7, "DD-r²SCAN": 0.73, "HISS": 0.73, "r²SCAN": 0.68}, "absorbed_light_that_frees_the_carrier_eV": {"HSE06": 7.98, "DD-r²SCAN": 9.27, "HISS": 9.04}, "doubts_on_the_cross_section": "In HSE06 the capture releases over three times its relaxation energy, where one vibration gives far too little, and other routes usually take over. The coupling is that of one of several orbitals of nearly the same energy, so the carrier's own may differ. An attractive centre often captures much faster through its hydrogen-like states.", "direct_multiphonon_cross_section_at_300_K_cm²": {"HSE06": "under 1e-24", "DD-r²SCAN": "under 1e-24", "HISS": "under 1e-24", "r²SCAN": "under 1e-24"}, "in_HSE06": {"coupling_eV_per_u½Å": 0.0001, "coupling_taken_at": "Ir_Al(+1)", "Sommerfeld_factor_at_300_K": 20.0}}, "hole_capture": {"reaction": "Ir_Al(+1) + h⁺ → Ir_Al(+2)", "centre": "repulsive", "energy_released_eV": {"HSE06": 1.11, "DD-r²SCAN": 1.93, "HISS": 1.47, "r²SCAN": 0.59}, "barrier_rests_on_an_extended_curve_in": "HSE06, DD-r²SCAN and HISS", "barrier_on_the_curves_eV": {"HSE06": 0.01, "HISS": 0.04, "r²SCAN": 0.02}, "Marcus's_barrier_eV": {"HSE06": 0.0, "DD-r²SCAN": 0.17, "HISS": 0.03, "r²SCAN": 0.03}, "emitted_light_eV": {"HSE06": 0.14, "DD-r²SCAN": 0.88, "HISS": 0.41}, "its_width_at_0_K_eV": {"DD-r²SCAN": 0.68}, "absorbed_light_that_frees_the_carrier_eV": {"HSE06": 2.12, "DD-r²SCAN": 3.03, "HISS": 2.57, "r²SCAN": 1.52}, "direct_multiphonon_cross_section_at_300_K_cm²": {"HSE06": 2.7e-19, "DD-r²SCAN": 1.3e-20, "HISS": 1.5e-19, "r²SCAN": 1.4e-19}, "its_range_among_the_hybrids_in_decades": 1.3, "in_HSE06": {"coupling_eV_per_u½Å": 0.0089, "coupling_taken_at": "Ir_Al(+2)", "Sommerfeld_factor_at_300_K": 0.0013, "coefficient_at_300_K_cm³_per_s": 2.1e-12, "cross_section_cm²": {"150 K": 3.7e-20, "450 K": 6.4e-19}, "its_activation_energy_near_300_K_eV": 0.06}}, "agreement_between_methods": {"the_level_lies": {"in the gap's lower half": "HSE06, DD-r²SCAN, HISS and r²SCAN"}, "the_lower_barrier_on_the_curves_is": {"the hole's": "HSE06, DD-r²SCAN, HISS and r²SCAN"}, "the_electron's_capture_is": {"inverted": "HSE06, DD-r²SCAN, HISS and r²SCAN"}, "the_hole's_capture_is": {"inverted": "HSE06, DD-r²SCAN and HISS", "not inverted": "r²SCAN"}, "range_of_λ_among_the_hybrids_as_percent_of_its_mean": 9}, "atoms_in_HSE06": {"orbital_that_takes_the_carrier": "By Löwdin's projections at x = 0.5 and one k-point, which can make like atoms differ, it has 61% on Ir1 (mostly d), 8% on O1 (mostly p) and 7% on O2 (mostly p), and 1% on the half of the atoms that is furthest from the defect.", "bonds_and_near_distances_that_change_most_Å_from_+2_to_+1": ["O1–Al6 2.075 → 1.960", "O1–Al2 2.117 → 2.010", "O1–Ir1 1.868 → 1.969", "O2–Al5 2.036 → 1.960", "Al3–O1 1.922 → 1.854", "Al4–O3 1.937 → 1.884"], "columns": "atom | place at x = 0, in Å from the defect's middle | move to x = 1, in Å | moments at x = 0 and 1, in μB | Bader charges likewise", "nearest_atoms": ["Ir1 | 0.00 0.00 0.00 | 0.01 0.00 0.01 | 1.20 0.70 | 2.15 1.84", "O1 | -0.74 1.43 0.94 | -0.02 0.11 0.02 | 0.24 0.05 | -1.30 -1.47", "O2 | -0.91 -1.43 0.92 | -0.03 -0.02 0.03 | 0.12 0.05 | -1.37 -1.47", "O3 | 0.78 -1.26 -1.25 | 0.01 -0.03 -0.04 | 0.10 0.03 | -1.42 -1.48", "O4 | 1.70 -0.09 0.95 | 0.04 0.00 0.01 | 0.07 0.05 | -1.42 -1.47", "O5 | -1.49 -0.05 -1.27 | 0.00 0.02 -0.02 | 0.06 0.03 | -1.42 -1.48", "O6 | 0.74 1.31 -1.29 | 0.00 0.00 0.00 | 0.03 0.03 | -1.46 -1.48", "Al1 | 0.01 0.02 -2.75 | 0.00 -0.02 0.05 | 0.01 0.01 | 2.58 2.58", "Al2 | 0.03 2.86 -0.42 | -0.02 -0.04 0.03 | 0.01 0.00 | 2.59 2.59", "Al3 | -2.45 1.36 1.82 | 0.03 0.01 -0.03 | 0.01 0.00 | 2.59 2.59", "Al4 | -0.01 -2.80 -2.12 | 0.01 0.01 0.01 | 0.01 0.00 | 2.59 2.59", "Al5 | -2.41 -1.40 2.29 | 0.03 0.01 -0.02 | 0.01 0.00 | 2.59 2.59", "Al6 | 0.03 2.79 2.30 | -0.02 -0.03 -0.03 | 0.01 0.00 | 2.59 2.59"]}, "curves_in_HSE06": {"columns": "x | Q in u½Å | the cell's energy in eV above its own minimum, of Ir_Al(+2) | of Ir_Al(+1). Brackets mark a point that the curve leaves out, as one charge's electrons are changing their state there or before it, and a dash one that wasn't obtained.", "points": ["-1.97 | -2.00 | 2.613 | 5.916", "-1.47 | -1.49 | 1.410 | 3.997", "-0.98 | -0.99 | 0.609 | 2.515", "-0.49 | -0.49 | 0.147 | 1.392", "0.00 | 0.00 | 0.000 | 0.619", "0.25 | 0.25 | 0.037 | 0.345", "0.50 | 0.51 | 0.148 | 0.152", "0.75 | 0.76 | 0.327 | 0.038", "1.00 | 1.01 | 0.572 | 0.000", "1.48 | 1.50 | (1.196) | 0.140", "1.99 | 2.01 | – | 0.608", "2.49 | 2.52 | – | 1.408", "3.01 | 3.04 | – | 2.604"]}, "host_crystal": {"primitive_cell_Å": ["-4.7596 0.0000 0.0000", "2.3798 -4.1219 0.0000", "-2.3798 1.3740 4.3321"], "supercell_matrix": [[-2, -3, -1], [0, 2, -1], [3, 0, -1]], "nearest_image_Å": 12.7, "means_over_directions_in_r²SCAN": {"optical_permittivity": 3.1, "static_permittivity": 10.1, "mean_longitudinal_optical_phonon_meV": 108}, "masses_of_one_band_and_valley_in_HSE06": {"electron": {"density_of_states": 0.38, "harmonic_mean": 0.38}, "hole": {"density_of_states": 2.1, "harmonic_mean": 0.9}}}, "run_times": ["HSE06 relaxation and search for lower electronic states in our DFT code, 3 runs (190 atoms): 33 to 47 s each on one H100.", "HSE06 in our DFT code: both charges' relaxations, the points of both curves, and the searches for lower electronic states (190 atoms): 297 s on one H100.", "HSE06 relaxation of the perfect supercell, and band edges in the primitive cell, in our DFT code (190 atoms): 22 s on one H200.", "HSE06 electron–phonon couplings with the band edges in our DFT code (190 atoms): 167 s on one H100.", "DD-r²SCAN in our DFT code: both charges' relaxations, the points of both curves, and the searches for lower electronic states (190 atoms): 458 s on one H100.", "DD-r²SCAN relaxation of the perfect supercell, and band edges in the primitive cell, in our DFT code (190 atoms): 15 s on one H100.", "HISS in our DFT code: both charges' relaxations, the points of both curves, and the searches for lower electronic states (190 atoms): 361 s on one H100.", "HISS relaxation of the perfect supercell, and band edges in the primitive cell, in our DFT code (190 atoms): 28 s on one H200.", "r²SCAN in our DFT code: both charges' relaxations, the points of both curves, and the searches for lower electronic states (190 atoms): 1,445 s on 32 vCPUs (Intel Xeon).", "r²SCAN relaxation of the perfect supercell, and band edges in the primitive cell, in our DFT code (190 atoms): 20 s on 32 vCPUs (Intel Xeon)."]}